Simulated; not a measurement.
{"series": "dissociative adsorption, as the site changes (reaction: PH₃(g) → PH₂* + H*; crystal: GaAs; face: (110); cover of the other sites: none)", "what_changes": "the site", "about": "These values are gathered from the members' own records, and the series may have further members that aren't given here. A pair of members is compared in the methods that have both. The methods disagree on it if two put it in opposite orders, each by more than any stated margin, and it's otherwise too close to tell if one is within that margin. Signs are counted likewise. A percentage is null where the mean size is within the margin. Agreement between methods doesn't show that they're right.", "quantities": [{"quantity": "the barrier from the lowest earlier minimum on the surface to the saddle, in eV", "methods_and_checks": ["Plane-wave PAW DFT on slabs in the DFT code, with no zero-point terms. A learned potential proposed the structures, r²SCAN+rVV10 converged them, and any other method is a single point on those. This sort of step missed our check against measurements. Against 3 measured activation energies of hydrides' and HCl's sticking on Si(001) and Ge(001), with zero-point terms added and the lowest of our mechanisms for each, r²SCAN+rVV10 was off by 0.33 eV on average (98% of their mean size), and too low in each. On the same structures the error was 0.26 eV (77%) in HSE06-D3(BJ), 0.21 eV (62%) in rev-vdW-DF2, 0.19 eV (57%) in RPBE. An apparent activation energy of sticking is only a rough measure of the saddle's energy from the gas. RPBE has no dispersion term, so can put a state that dispersion binds, as it does a large adsorbed molecule, far too high. The methods' agreement is therefore also counted without it."], "members": [{"member": "at two bonded surface atoms (bare Ga and bare As)", "r²SCAN+rVV10": 1.38, "HSE06-D3(BJ)": 1.44, "rev-vdW-DF2": 1.35, "RPBE": 1.34, "ωB97M-V": 1.69}, {"member": "at two top atoms that face each other across a trough (bare Ga and bare As)", "r²SCAN+rVV10": 0.67, "HSE06-D3(BJ)": 0.69, "rev-vdW-DF2": 0.63, "RPBE": 0.66, "ωB97M-V": 0.92}], "agreement": {"margin": 0.03, "all methods but RPBE": {"on_each_member's_sign": {"agree": 2, "disagree": 0}, "on_each_pair's_order": {"agree": 1, "disagree": 0}}, "all methods": {"on_each_member's_sign": {"agree": 2, "disagree": 0}, "on_each_pair's_order": {"agree": 1, "disagree": 0}}, "HSE06-D3(BJ) against r²SCAN+rVV10": {"on_each_member's_sign": {"agree": 2, "disagree": 0}, "on_each_pair's_order": {"agree": 1, "disagree": 0}, "mean_difference": 0.04, "mean_absolute_difference_as_percent_of_the_mean_size": 3.9, "mean_absolute_difference_in_changes_between_members_as_percent_of_their_mean_size": 5.6}, "rev-vdW-DF2 against r²SCAN+rVV10": {"on_each_member's_sign": {"agree": 2, "disagree": 0}, "on_each_pair's_order": {"agree": 1, "disagree": 0}, "mean_difference": -0.035, "mean_absolute_difference_as_percent_of_the_mean_size": 3.4, "mean_absolute_difference_in_changes_between_members_as_percent_of_their_mean_size": 1.4}, "ωB97M-V against r²SCAN+rVV10": {"on_each_member's_sign": {"agree": 2, "disagree": 0}, "on_each_pair's_order": {"agree": 1, "disagree": 0}, "mean_difference": 0.28, "mean_absolute_difference_as_percent_of_the_mean_size": 27.3, "mean_absolute_difference_in_changes_between_members_as_percent_of_their_mean_size": 8.5}, "RPBE against r²SCAN+rVV10": {"on_each_member's_sign": {"agree": 2, "disagree": 0}, "on_each_pair's_order": {"agree": 1, "disagree": 0}, "mean_difference": -0.025, "mean_absolute_difference_as_percent_of_the_mean_size": 2.4, "mean_absolute_difference_in_changes_between_members_as_percent_of_their_mean_size": 4.2}}}, {"quantity": "the largest rise on the whole way from the reactants to the products, any desorption included, in eV", "methods_and_checks": ["Plane-wave PAW DFT on slabs in the DFT code, with no zero-point terms. A learned potential proposed the structures, r²SCAN+rVV10 converged them, and any other method is a single point on those. This sort of step missed our check against measurements. Against 3 measured activation energies of hydrides' and HCl's sticking on Si(001) and Ge(001), with zero-point terms added and the lowest of our mechanisms for each, r²SCAN+rVV10 was off by 0.33 eV on average (98% of their mean size), and too low in each. On the same structures the error was 0.26 eV (77%) in HSE06-D3(BJ), 0.21 eV (62%) in rev-vdW-DF2, 0.19 eV (57%) in RPBE. An apparent activation energy of sticking is only a rough measure of the saddle's energy from the gas. RPBE has no dispersion term, so can put a state that dispersion binds, as it does a large adsorbed molecule, far too high. The methods' agreement is therefore also counted without it."], "members": [{"member": "at two bonded surface atoms (bare Ga and bare As)", "r²SCAN+rVV10": 1.38, "HSE06-D3(BJ)": 1.44, "rev-vdW-DF2": 1.35, "RPBE": 1.34, "ωB97M-V": 1.69}, {"member": "at two top atoms that face each other across a trough (bare Ga and bare As)", "r²SCAN+rVV10": 0.67, "HSE06-D3(BJ)": 0.69, "rev-vdW-DF2": 0.63, "RPBE": 0.66, "ωB97M-V": 0.92}], "agreement": {"margin": 0.03, "all methods but RPBE": {"on_each_member's_sign": {"agree": 2, "disagree": 0}, "on_each_pair's_order": {"agree": 1, "disagree": 0}}, "all methods": {"on_each_member's_sign": {"agree": 2, "disagree": 0}, "on_each_pair's_order": {"agree": 1, "disagree": 0}}, "HSE06-D3(BJ) against r²SCAN+rVV10": {"on_each_member's_sign": {"agree": 2, "disagree": 0}, "on_each_pair's_order": {"agree": 1, "disagree": 0}, "mean_difference": 0.04, "mean_absolute_difference_as_percent_of_the_mean_size": 3.9, "mean_absolute_difference_in_changes_between_members_as_percent_of_their_mean_size": 5.6}, "rev-vdW-DF2 against r²SCAN+rVV10": {"on_each_member's_sign": {"agree": 2, "disagree": 0}, "on_each_pair's_order": {"agree": 1, "disagree": 0}, "mean_difference": -0.035, "mean_absolute_difference_as_percent_of_the_mean_size": 3.4, "mean_absolute_difference_in_changes_between_members_as_percent_of_their_mean_size": 1.4}, "ωB97M-V against r²SCAN+rVV10": {"on_each_member's_sign": {"agree": 2, "disagree": 0}, "on_each_pair's_order": {"agree": 1, "disagree": 0}, "mean_difference": 0.28, "mean_absolute_difference_as_percent_of_the_mean_size": 27.3, "mean_absolute_difference_in_changes_between_members_as_percent_of_their_mean_size": 8.5}, "RPBE against r²SCAN+rVV10": {"on_each_member's_sign": {"agree": 2, "disagree": 0}, "on_each_pair's_order": {"agree": 1, "disagree": 0}, "mean_difference": -0.025, "mean_absolute_difference_as_percent_of_the_mean_size": 2.4, "mean_absolute_difference_in_changes_between_members_as_percent_of_their_mean_size": 4.2}}}, {"quantity": "the saddle's energy from the gas, in eV", "methods_and_checks": ["Plane-wave PAW DFT on slabs in the DFT code, with no zero-point terms. A learned potential proposed the structures, r²SCAN+rVV10 converged them, and any other method is a single point on those. This sort of step missed our check against measurements. Against 3 measured activation energies of hydrides' and HCl's sticking on Si(001) and Ge(001), with zero-point terms added and the lowest of our mechanisms for each, r²SCAN+rVV10 was off by 0.33 eV on average (98% of their mean size), and too low in each. On the same structures the error was 0.26 eV (77%) in HSE06-D3(BJ), 0.21 eV (62%) in rev-vdW-DF2, 0.19 eV (57%) in RPBE. An apparent activation energy of sticking is only a rough measure of the saddle's energy from the gas. RPBE has no dispersion term, so can put a state that dispersion binds, as it does a large adsorbed molecule, far too high. The methods' agreement is therefore also counted without it."], "members": [{"member": "at two bonded surface atoms (bare Ga and bare As)", "r²SCAN+rVV10": 0.56, "HSE06-D3(BJ)": 0.48, "rev-vdW-DF2": 0.69, "RPBE": 1.16, "ωB97M-V": 0.9}, {"member": "at two top atoms that face each other across a trough (bare Ga and bare As)", "r²SCAN+rVV10": -0.15, "HSE06-D3(BJ)": -0.27, "rev-vdW-DF2": -0.03, "RPBE": 0.48, "ωB97M-V": 0.14}], "agreement": {"margin": 0.03, "all methods but RPBE": {"on_each_member's_sign": {"agree": 1, "disagree": 1}, "on_each_pair's_order": {"agree": 1, "disagree": 0}}, "all methods": {"on_each_member's_sign": {"agree": 1, "disagree": 1}, "on_each_pair's_order": {"agree": 1, "disagree": 0}}, "HSE06-D3(BJ) against r²SCAN+rVV10": {"on_each_member's_sign": {"agree": 2, "disagree": 0}, "on_each_pair's_order": {"agree": 1, "disagree": 0}, "mean_difference": -0.1, "mean_absolute_difference_as_percent_of_the_mean_size": 28.2, "mean_absolute_difference_in_changes_between_members_as_percent_of_their_mean_size": 5.6}, "rev-vdW-DF2 against r²SCAN+rVV10": {"on_each_member's_sign": {"agree": 1, "disagree": 0, "too_close_to_tell": 1}, "on_each_pair's_order": {"agree": 1, "disagree": 0}, "mean_difference": 0.125, "mean_absolute_difference_as_percent_of_the_mean_size": 35.2, "mean_absolute_difference_in_changes_between_members_as_percent_of_their_mean_size": 1.4}, "ωB97M-V against r²SCAN+rVV10": {"on_each_member's_sign": {"agree": 1, "disagree": 1}, "on_each_pair's_order": {"agree": 1, "disagree": 0}, "mean_difference": 0.315, "mean_absolute_difference_as_percent_of_the_mean_size": 88.7, "mean_absolute_difference_in_changes_between_members_as_percent_of_their_mean_size": 7.0}, "RPBE against r²SCAN+rVV10": {"on_each_member's_sign": {"agree": 1, "disagree": 1}, "on_each_pair's_order": {"agree": 1, "disagree": 0}, "mean_difference": 0.615, "mean_absolute_difference_as_percent_of_the_mean_size": 173.2, "mean_absolute_difference_in_changes_between_members_as_percent_of_their_mean_size": 4.2}}}, {"quantity": "the adsorption energy, in eV", "methods_and_checks": ["Plane-wave PAW DFT on slabs in the DFT code, with no zero-point terms. A learned potential proposed the structures, r²SCAN+rVV10 converged them, and any other method is a single point on those. This sort of step missed our check against measurements. Against 3 measured activation energies of hydrides' and HCl's sticking on Si(001) and Ge(001), with zero-point terms added and the lowest of our mechanisms for each, r²SCAN+rVV10 was off by 0.33 eV on average (98% of their mean size), and too low in each. On the same structures the error was 0.26 eV (77%) in HSE06-D3(BJ), 0.21 eV (62%) in rev-vdW-DF2, 0.19 eV (57%) in RPBE. An apparent activation energy of sticking is only a rough measure of the saddle's energy from the gas. RPBE has no dispersion term, so can put a state that dispersion binds, as it does a large adsorbed molecule, far too high. The methods' agreement is therefore also counted without it."], "members": [{"member": "at two bonded surface atoms (bare Ga and bare As)", "r²SCAN+rVV10": -0.82, "HSE06-D3(BJ)": -0.96, "rev-vdW-DF2": -0.65, "RPBE": -0.18, "ωB97M-V": -0.78}, {"member": "at two top atoms that face each other across a trough (bare Ga and bare As)", "r²SCAN+rVV10": -0.82, "HSE06-D3(BJ)": -0.96, "rev-vdW-DF2": -0.65, "RPBE": -0.18, "ωB97M-V": -0.78}], "agreement": {"margin": 0.03, "all methods but RPBE": {"on_each_member's_sign": {"agree": 2, "disagree": 0}, "on_each_pair's_order": {"agree": 0, "disagree": 0, "too_close_to_tell": 1}}, "all methods": {"on_each_member's_sign": {"agree": 2, "disagree": 0}, "on_each_pair's_order": {"agree": 0, "disagree": 0, "too_close_to_tell": 1}}, "HSE06-D3(BJ) against r²SCAN+rVV10": {"on_each_member's_sign": {"agree": 2, "disagree": 0}, "on_each_pair's_order": {"agree": 0, "disagree": 0, "too_close_to_tell": 1}, "mean_difference": -0.14, "mean_absolute_difference_as_percent_of_the_mean_size": 17.1, "mean_absolute_difference_in_changes_between_members_as_percent_of_their_mean_size": null}, "rev-vdW-DF2 against r²SCAN+rVV10": {"on_each_member's_sign": {"agree": 2, "disagree": 0}, "on_each_pair's_order": {"agree": 0, "disagree": 0, "too_close_to_tell": 1}, "mean_difference": 0.17, "mean_absolute_difference_as_percent_of_the_mean_size": 20.7, "mean_absolute_difference_in_changes_between_members_as_percent_of_their_mean_size": null}, "ωB97M-V against r²SCAN+rVV10": {"on_each_member's_sign": {"agree": 2, "disagree": 0}, "on_each_pair's_order": {"agree": 0, "disagree": 0, "too_close_to_tell": 1}, "mean_difference": 0.04, "mean_absolute_difference_as_percent_of_the_mean_size": 4.9, "mean_absolute_difference_in_changes_between_members_as_percent_of_their_mean_size": null}, "RPBE against r²SCAN+rVV10": {"on_each_member's_sign": {"agree": 2, "disagree": 0}, "on_each_pair's_order": {"agree": 0, "disagree": 0, "too_close_to_tell": 1}, "mean_difference": 0.64, "mean_absolute_difference_as_percent_of_the_mean_size": 78.0, "mean_absolute_difference_in_changes_between_members_as_percent_of_their_mean_size": null}}}, {"quantity": "the reaction energy, in eV", "methods_and_checks": ["Plane-wave PAW DFT on slabs in the DFT code, with no zero-point terms. A learned potential proposed the structures, r²SCAN+rVV10 converged them, and any other method is a single point on those. This sort of step missed our check against measurements. Against 3 measured activation energies of hydrides' and HCl's sticking on Si(001) and Ge(001), with zero-point terms added and the lowest of our mechanisms for each, r²SCAN+rVV10 was off by 0.33 eV on average (98% of their mean size), and too low in each. On the same structures the error was 0.26 eV (77%) in HSE06-D3(BJ), 0.21 eV (62%) in rev-vdW-DF2, 0.19 eV (57%) in RPBE. An apparent activation energy of sticking is only a rough measure of the saddle's energy from the gas. RPBE has no dispersion term, so can put a state that dispersion binds, as it does a large adsorbed molecule, far too high. The methods' agreement is therefore also counted without it."], "members": [{"member": "at two bonded surface atoms (bare Ga and bare As)", "r²SCAN+rVV10": -0.56, "HSE06-D3(BJ)": -0.71, "rev-vdW-DF2": -0.4, "RPBE": 0.05, "ωB97M-V": -0.55}, {"member": "at two top atoms that face each other across a trough (bare Ga and bare As)", "r²SCAN+rVV10": -0.28, "HSE06-D3(BJ)": -0.42, "rev-vdW-DF2": -0.16, "RPBE": 0.31, "ωB97M-V": -0.23}], "agreement": {"margin": 0.03, "all methods but RPBE": {"on_each_member's_sign": {"agree": 2, "disagree": 0}, "on_each_pair's_order": {"agree": 1, "disagree": 0}}, "all methods": {"on_each_member's_sign": {"agree": 0, "disagree": 2}, "on_each_pair's_order": {"agree": 1, "disagree": 0}}, "HSE06-D3(BJ) against r²SCAN+rVV10": {"on_each_member's_sign": {"agree": 2, "disagree": 0}, "on_each_pair's_order": {"agree": 1, "disagree": 0}, "mean_difference": -0.145, "mean_absolute_difference_as_percent_of_the_mean_size": 34.5, "mean_absolute_difference_in_changes_between_members_as_percent_of_their_mean_size": 3.6}, "rev-vdW-DF2 against r²SCAN+rVV10": {"on_each_member's_sign": {"agree": 2, "disagree": 0}, "on_each_pair's_order": {"agree": 1, "disagree": 0}, "mean_difference": 0.14, "mean_absolute_difference_as_percent_of_the_mean_size": 33.3, "mean_absolute_difference_in_changes_between_members_as_percent_of_their_mean_size": 14.3}, "ωB97M-V against r²SCAN+rVV10": {"on_each_member's_sign": {"agree": 2, "disagree": 0}, "on_each_pair's_order": {"agree": 1, "disagree": 0}, "mean_difference": 0.03, "mean_absolute_difference_as_percent_of_the_mean_size": 7.1, "mean_absolute_difference_in_changes_between_members_as_percent_of_their_mean_size": 14.3}, "RPBE against r²SCAN+rVV10": {"on_each_member's_sign": {"agree": 0, "disagree": 2}, "on_each_pair's_order": {"agree": 1, "disagree": 0}, "mean_difference": 0.6, "mean_absolute_difference_as_percent_of_the_mean_size": 142.9, "mean_absolute_difference_in_changes_between_members_as_percent_of_their_mean_size": 7.1}}}]}